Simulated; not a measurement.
{"series": "Ge on Al in AlSb", "what_changes": "the dopant's concentration, and with it the shape of its ordered array", "about": "These values are gathered from the members' own records, and the series may have further members that aren't given here. A pair of members is compared in the methods that have both. The methods disagree on it if two put it in opposite orders, each by more than any stated margin, and it's otherwise too close to tell if one is within that margin. Signs are counted likewise. A percentage is null where the mean size is within the margin. Agreement between methods doesn't show that they're right.", "quantities": [{"quantity": "free electrons for each dopant, with holes negative", "methods_and_checks": ["Plane-wave PAW calculations in VASP 6.6.1 (our patched build) of ordered supercells with the undoped lattice, on r²SCAN's structures (with rVV10 in a layered host), with no spin–orbit coupling. Our own script unfolds their bands onto the host's."], "members": [{"member": "1.56% of the Al sites (2.7×10²⁰ cm⁻³)", "note": "In TASK and LAK it has a moment. In TASK and LAK other states lie between the host's edges, so the cell's own gap is narrower.", "r²SCAN": 0.0, "TASK": 0.0, "LAK": 0.0}, {"member": "3.12% of the Al sites (5.4×10²⁰ cm⁻³)", "note": "In HSE06, TASK and LAK it has a moment. In HSE06, TASK and LAK other states lie between the host's edges, so the cell's own gap is narrower.", "HSE06": 0.0, "r²SCAN": 0.0, "TASK": 0.0, "LAK": 0.0}, {"member": "6.25% of the Al sites (1.1×10²¹ cm⁻³)", "note": "In TASK and LAK it has a moment. In HSE06 its carriers are neither clearly free nor clearly bound. In HSE06, r²SCAN and LAK a band edge isn't well defined. In TASK other states lie between the host's edges, so the cell's own gap is narrower.", "r²SCAN": 0.0, "TASK": 0.0, "LAK": 0.0}], "agreement": {"margin": 0.15, "all methods": {"on_each_member's_sign": {"agree": 0, "disagree": 0, "too_close_to_tell": 3}, "on_each_pair's_order": {"agree": 0, "disagree": 0, "too_close_to_tell": 3}}, "TASK against r²SCAN": {"on_each_member's_sign": {"agree": 0, "disagree": 0, "too_close_to_tell": 3}, "on_each_pair's_order": {"agree": 0, "disagree": 0, "too_close_to_tell": 3}, "mean_difference": 0.0, "mean_absolute_difference_as_percent_of_the_mean_size": null, "mean_absolute_difference_in_changes_between_members_as_percent_of_their_mean_size": null}, "LAK against r²SCAN": {"on_each_member's_sign": {"agree": 0, "disagree": 0, "too_close_to_tell": 3}, "on_each_pair's_order": {"agree": 0, "disagree": 0, "too_close_to_tell": 3}, "mean_difference": 0.0, "mean_absolute_difference_as_percent_of_the_mean_size": null, "mean_absolute_difference_in_changes_between_members_as_percent_of_their_mean_size": null}}}, {"quantity": "the gap between the cell's own filled and empty bands, at the undoped lattice, in eV", "methods_and_checks": ["Plane-wave PAW calculations in VASP 6.6.1 (our patched build) of ordered supercells with the undoped lattice, on r²SCAN's structures (with rVV10 in a layered host), with no spin–orbit coupling. Our own script unfolds their bands onto the host's. It's over the k-points that were run, and counts the dopant's own bands. It's negative where they overlap, and isn't given where the carriers are clearly free or a band is partly filled."], "members": [{"member": "1.56% of the Al sites (2.7×10²⁰ cm⁻³)", "note": "In TASK and LAK it has a moment. In TASK and LAK other states lie between the host's edges, so the cell's own gap is narrower.", "TASK": -0.031, "LAK": -0.02}, {"member": "3.12% of the Al sites (5.4×10²⁰ cm⁻³)", "note": "In HSE06, TASK and LAK it has a moment. In HSE06, TASK and LAK other states lie between the host's edges, so the cell's own gap is narrower.", "HSE06": -0.038, "TASK": -0.118, "LAK": -0.121}, {"member": "6.25% of the Al sites (1.1×10²¹ cm⁻³)", "note": "In TASK and LAK it has a moment. In HSE06 its carriers are neither clearly free nor clearly bound. In HSE06, r²SCAN and LAK a band edge isn't well defined. In TASK other states lie between the host's edges, so the cell's own gap is narrower.", "TASK": -0.219, "LAK": -0.222}], "agreement": {"margin": 0.01, "all methods": {"on_each_member's_sign": {"agree": 3, "disagree": 0}, "on_each_pair's_order": {"agree": 3, "disagree": 0}}, "LAK against TASK": {"on_each_member's_sign": {"agree": 3, "disagree": 0}, "on_each_pair's_order": {"agree": 3, "disagree": 0}, "mean_difference": 0.00167, "mean_absolute_difference_as_percent_of_the_mean_size": 4.6, "mean_absolute_difference_in_changes_between_members_as_percent_of_their_mean_size": 7.4}}}, {"quantity": "the change in the gap between the host's band edges, at the undoped lattice, in eV", "methods_and_checks": ["Plane-wave PAW calculations in VASP 6.6.1 (our patched build) of ordered supercells with the undoped lattice, on r²SCAN's structures (with rVV10 in a layered host), with no spin–orbit coupling. Our own script unfolds their bands onto the host's. None of these functionals has the carriers' dynamical screening, which narrows a real doped crystal's gap, and only the hybrid has part of their exchange. The gap's narrowing by carriers missed our check: for Si in β-Ga₂O₃ and Zn in GaAs, HSE06 gave only about 12% of that inferred from measurements, and the meta-GGAs about 5%. For 11 isovalent dopants in tetrahedral hosts and In₂O₃, HSE06's change of gap, with the lattice free, always had the measured sign, and a median error of 0.02 eV, or 18% (15 to 34% in the meta-GGAs). It missed our check on the differences between one host's dopants. The array's shape matters. For 147 dopants in two shapes of cell, scaled to one concentration, r²SCAN's change of gap differed by a median of 0.012 eV (28% of it), and for one in ten by over 0.04 eV, or more than its own size. The edges are the host's own, at Γ and at 0.88 of the way from Γ to X, and each is the mean of any states that the dopant splits, at one k-point of the cell. Its own states, a split-off one or another valley may lie further into the gap."], "members": [{"member": "1.56% of the Al sites (2.7×10²⁰ cm⁻³)", "note": "In TASK and LAK it has a moment. In TASK and LAK other states lie between the host's edges, so the cell's own gap is narrower.", "r²SCAN": 0.017, "TASK": 0.008, "LAK": 0.02}, {"member": "3.12% of the Al sites (5.4×10²⁰ cm⁻³)", "note": "In HSE06, TASK and LAK it has a moment. In HSE06, TASK and LAK other states lie between the host's edges, so the cell's own gap is narrower.", "HSE06": 0.026, "r²SCAN": 0.027, "TASK": 0.011, "LAK": 0.029}, {"member": "6.25% of the Al sites (1.1×10²¹ cm⁻³)", "note": "In TASK and LAK it has a moment. In HSE06 its carriers are neither clearly free nor clearly bound. In HSE06, r²SCAN and LAK a band edge isn't well defined. In TASK other states lie between the host's edges, so the cell's own gap is narrower.", "TASK": 0.038}], "agreement": {"margin": 0.01, "all methods": {"on_each_member's_sign": {"agree": 1, "disagree": 0, "too_close_to_tell": 1}, "on_each_pair's_order": {"agree": 0, "disagree": 0, "too_close_to_tell": 1}}, "r²SCAN against TASK": {"on_each_member's_sign": {"agree": 1, "disagree": 0, "too_close_to_tell": 1}, "on_each_pair's_order": {"agree": 0, "disagree": 0, "too_close_to_tell": 1}, "mean_difference": 0.0125, "mean_absolute_difference_as_percent_of_the_mean_size": null, "mean_absolute_difference_in_changes_between_members_as_percent_of_their_mean_size": null}, "LAK against TASK": {"on_each_member's_sign": {"agree": 1, "disagree": 0, "too_close_to_tell": 1}, "on_each_pair's_order": {"agree": 0, "disagree": 0, "too_close_to_tell": 1}, "mean_difference": 0.015, "mean_absolute_difference_as_percent_of_the_mean_size": null, "mean_absolute_difference_in_changes_between_members_as_percent_of_their_mean_size": null}}}, {"quantity": "the change in the gap once the lattice is free, in eV", "methods_and_checks": ["Plane-wave PAW calculations in VASP 6.6.1 (our patched build) of ordered supercells with the undoped lattice, on r²SCAN's structures (with rVV10 in a layered host), with no spin–orbit coupling. Our own script unfolds their bands onto the host's. None of these functionals has the carriers' dynamical screening, which narrows a real doped crystal's gap, and only the hybrid has part of their exchange. The gap's narrowing by carriers missed our check: for Si in β-Ga₂O₃ and Zn in GaAs, HSE06 gave only about 12% of that inferred from measurements, and the meta-GGAs about 5%. For 11 isovalent dopants in tetrahedral hosts and In₂O₃, HSE06's change of gap, with the lattice free, always had the measured sign, and a median error of 0.02 eV, or 18% (15 to 34% in the meta-GGAs). It missed our check on the differences between one host's dopants. The array's shape matters. For 147 dopants in two shapes of cell, scaled to one concentration, r²SCAN's change of gap differed by a median of 0.012 eV (28% of it), and for one in ten by over 0.04 eV, or more than its own size. The edges are the host's own, at Γ and at 0.88 of the way from Γ to X, and each is the mean of any states that the dopant splits, at one k-point of the cell. Its own states, a split-off one or another valley may lie further into the gap. To that is added the undoped host's change of gap, in r²SCAN, under the strain that would free the doped cell."], "members": [{"member": "1.56% of the Al sites (2.7×10²⁰ cm⁻³)", "note": "In TASK and LAK it has a moment. In TASK and LAK other states lie between the host's edges, so the cell's own gap is narrower.", "r²SCAN": 0.018, "TASK": 0.009, "LAK": 0.021}, {"member": "3.12% of the Al sites (5.4×10²⁰ cm⁻³)", "note": "In HSE06, TASK and LAK it has a moment. In HSE06, TASK and LAK other states lie between the host's edges, so the cell's own gap is narrower.", "HSE06": 0.029, "r²SCAN": 0.03, "TASK": 0.014, "LAK": 0.032}, {"member": "6.25% of the Al sites (1.1×10²¹ cm⁻³)", "note": "In TASK and LAK it has a moment. In HSE06 its carriers are neither clearly free nor clearly bound. In HSE06, r²SCAN and LAK a band edge isn't well defined. In TASK other states lie between the host's edges, so the cell's own gap is narrower.", "TASK": 0.044}], "agreement": {"margin": 0.01, "all methods": {"on_each_member's_sign": {"agree": 1, "disagree": 0, "too_close_to_tell": 1}, "on_each_pair's_order": {"agree": 0, "disagree": 0, "too_close_to_tell": 1}}, "r²SCAN against TASK": {"on_each_member's_sign": {"agree": 1, "disagree": 0, "too_close_to_tell": 1}, "on_each_pair's_order": {"agree": 0, "disagree": 0, "too_close_to_tell": 1}, "mean_difference": 0.0125, "mean_absolute_difference_as_percent_of_the_mean_size": 108.7, "mean_absolute_difference_in_changes_between_members_as_percent_of_their_mean_size": null}, "LAK against TASK": {"on_each_member's_sign": {"agree": 1, "disagree": 0, "too_close_to_tell": 1}, "on_each_pair's_order": {"agree": 0, "disagree": 0, "too_close_to_tell": 1}, "mean_difference": 0.015, "mean_absolute_difference_as_percent_of_the_mean_size": 130.4, "mean_absolute_difference_in_changes_between_members_as_percent_of_their_mean_size": null}}}, {"quantity": "the lattice's mean linear strain over the dopants' density, in Å³", "methods_and_checks": ["r²SCAN in VASP 6.6.1 (our patched build): the stress of an ordered supercell, relaxed at the undoped lattice, over the host's stiffness. Against measured lattices, for 17 dopants in Si, Ge, diamond, GaAs, GaSb and two oxides, the median error in the strain over the dopants' density was 0.25 Å³, or 9%, with every sign right, which passed our check. In those oxides, Nb's in SrTiO₃ was 1% too large, and Sn's in In₂O₃ 37% too small. It has no layered host."], "members": [{"member": "1.56% of the Al sites (2.7×10²⁰ cm⁻³)", "note": "In TASK and LAK it has a moment. In TASK and LAK other states lie between the host's edges, so the cell's own gap is narrower.", "r²SCAN": 1.35}, {"member": "3.12% of the Al sites (5.4×10²⁰ cm⁻³)", "note": "In HSE06, TASK and LAK it has a moment. In HSE06, TASK and LAK other states lie between the host's edges, so the cell's own gap is narrower.", "r²SCAN": 1.35}, {"member": "6.25% of the Al sites (1.1×10²¹ cm⁻³)", "note": "In TASK and LAK it has a moment. In HSE06 its carriers are neither clearly free nor clearly bound. In HSE06, r²SCAN and LAK a band edge isn't well defined. In TASK other states lie between the host's edges, so the cell's own gap is narrower.", "r²SCAN": 1.35}]}]}